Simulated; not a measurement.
{"formula": "EuSn3I8", "space_group": "R-3m", "property": "refractive index and optical absorption", "method": {"name": "r²SCAN+rVV10 by independent particles, moved to HSE06's gap, without excitons, local fields, phonons or spin–orbit coupling", "program": "dft", "known_error": "In our test on PbTe, whose gap spin–orbit coupling nearly closes, this method falsely made it a solar cell of 28% efficiency."}, "notes": ["Spin–orbit coupling, which is left out, may change the gap and this spectrum.", "The onsets share the error of HSE06's gap. In our tests on three rock-salt chalcogenides of divalent europium, HSE06's gap was 1 to 1.5 eV narrower than the measured one, and we have no test on its other compounds.", "Coordinates of k are in the reciprocal axes of the conventional cell.", "The remaining notes are on the crystal's structure and ground state.", "r²SCAN can make the volume of a compound of divalent Eu 5% too small.", "r²SCAN puts europium's filled 4f states too high, so the real gap may be much wider than r²SCAN's.", "The ground state's two gaps alone don't show whether spin–orbit coupling has inverted the bands.", "With spin–orbit coupling a gap in r²SCAN+rVV10 is usually too narrow, unless the bands are inverted, so it needn't be nearer the real one than the gap without.", "r²SCAN+rVV10 can choose the wrong magnetic order, or give one to a crystal that really has none."], "caution": "Some of these results are doubtful; see the notes after them.", "values": {"refractive_index_at_long_wavelengths": 2.27, "electronic_permittivity": 5.15, "refractive_index_at_589_nm": 2.39, "refractive_index_at_589_nm_by_polarisation": {"across c": 2.42, "along c": 2.33}, "birefringence_at_long_wavelengths": 0.065, "birefringence_at_589_nm": 0.091, "abbe_number": null, "onset_of_direct_absorption_at_1_per_μm_eV": 2.63, "onset_above_band_gap_eV": 0.47, "onset_of_direct_absorption_at_10_per_μm_eV": 4.45, "direct_absorption_at_589_nm_per_μm": 0, "efficiency_of_an_ideal_solar_cell_0.5_μm_thick_by_direct_absorption_percent": 8.2}, "structure": {"cell": {"a": 4.514, "c": 84.351}, "sites": [["Eu", "3a", 0, 0, 0], ["Sn", "3b", 0, 0, 0.5], ["Sn", "6c", 0, 0, 0.0838], ["I", "6c", 0, 0, 0.1885], ["I", "6c", 0, 0, 0.2713], ["I", "6c", 0, 0, 0.3557], ["I", "6c", 0, 0, 0.4389]], "relaxed_in": "r²SCAN+rVV10", "starting_structure": "a calculated one, made by putting other elements into a structure from the Materials Project or the Crystallography Open Database and relaxing it with the learned potential PET-OMat"}, "ground_state": {"method": "r²SCAN+rVV10", "program": "dft", "energy_above_hull_meV_per_atom": 5, "magnetic_order": "ferromagnetic", "kind_of_order_is_decided_in_this_method": false}, "notes_on_the_results": {"notes": ["Spin–orbit coupling takes much of r²SCAN+rVV10's gap, so this spectrum, which lacks it, may be far from the real one.", "Every transition is moved up by 1.74 eV, which makes the least direct gap 2.15 eV, as in HSE06. That is also its band gap.", "The transition across r²SCAN+rVV10's least direct gap, at the zone-boundary point k = (0, 0, 1.5), is forbidden or nearly so: its Kane energy 2|p|²/m is under 0.01 eV. The first transition at that point whose mean Kane energy is 1 eV or more lies 1.68 eV higher.", "Direct absorption that is under 1 per μm, but can still matter in a thick piece, begins at the least direct gap of 2.15 eV.", "Some polarisation reaches 1 per μm at 2.62 eV, and at 2.76 eV all of them do, a spread of 0.14 eV. By axis, it is first reached at 2.62 eV across c and 2.76 eV along c.", "Up to 9 eV, the mean ε₂, smoothed by 0.1 eV, has peaks of 0.45 at 2.8 eV and 13 at 6.2 eV.", "The mean index rises by 0.1270 from 656 to 486 nm, for an Abbe number of 10.9, which doesn't count, since the crystal absorbs at or near those wavelengths.", "Sunlight (AM1.5G) offers 11.5 mA/cm² above the band gap of 2.15 eV, of which a film 500 nm thick on a mirror, with no reflection at its front, absorbs 4.9. With only the radiative loss of a perfect absorber with that gap, a film's efficiency would be 8.2%. That is as uncertain as the absorption near the edge.", "The shift exceeds the gap that it corrects, so the strength of the absorption near the edge is uncertain. Where that absorption is strong, the index is uncertain too, even at long wavelengths. In a magnet one shift for all transitions is crude, and those within an ion's own shell, which colour many such crystals, are missing. Local fields would lower the index and the absorption most for light polarised perpendicular to its layers. In our tests on four layered semiconductors, that index less the one within the layers was 0.2 to 0.6 too high, so a large birefringence may be half the real one, and a small one many times too small or of the wrong sign. If p, d or f levels of I form a band edge, spin–orbit coupling mixes them, which can brighten a weak or forbidden transition, though not one that parity forbids, and can shrink the spread between polarisations. r²SCAN+rVV10 misplaces the f levels of Eu, so the transitions from or to them are unreliable.", "The remaining notes are on the crystal's structure and ground state.", "The magnetic order is undecided, since the lowest states are too close to rank with confidence."]}, "run_times": {"this_property": ["HSE06 single point with band energies (12 atoms, 25 k-points, bands at 5 k-points, spin-polarised): 1.7 min on 16 vCPUs (Intel Xeon).", "r²SCAN+rVV10 single point with independent-particle optics (12 atoms, 128 k-points, 196 bands, k·p interpolation between the k-points, spin-polarised): 73 s on 16 vCPUs (Intel Xeon).", "r²SCAN+rVV10 single point with independent-particle optics (12 atoms, 128 k-points, 1 k-point for the optics, 30 empty bands, spin-polarised): 76 s on 16 vCPUs (Intel Xeon).", "Together these used 66 vCPU-minutes."]}}